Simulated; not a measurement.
{"formula": "Cs2RbNpCl6", "space_group": "P2_1/c", "property": "refractive index and optical absorption", "method": {"name": "r²SCAN+rVV10 by independent particles, moved to HSE06's gap, without excitons, local fields, phonons or spin–orbit coupling", "program": "dft", "known_error": "We have no test on magnets, and in our tests on 54 other crystals with direct gaps over 1.2 eV, it missed the refractive index measured below the gap by 3% on average."}, "notes": ["Spin–orbit coupling, which is left out, splits a partly filled f shell, and may change the gap and this spectrum markedly.", "The onsets share the error of HSE06's gap. We have no test on such magnets, and in our tests on four magnetic dioxides of actinides HSE06 missed the measured gap by 0.3 eV on average.", "The remaining notes are on the crystal's structure and ground state.", "A partly filled 5f shell has several states in r²SCAN, and a calculation can end in one that is up to 0.1 eV per atom above the lowest, with another gap and another ranking of the magnetic orders.", "The ground state's moments on neptunium are the spins alone, without the orbital moments that spin–orbit coupling brings. The real moments on neptunium, and their order, may be quite different, or they may vanish.", "r²SCAN puts the filled 5f levels of neptunium too high and the empty ones too low, so the real gap may be much wider than r²SCAN's, as it was by 1.5 to 2 eV in our tests of three dioxides.", "With spin–orbit coupling a gap in r²SCAN+rVV10 is usually too narrow, so it needn't be nearer the real one than the gap without.", "r²SCAN+rVV10 can choose the wrong magnetic order, or give one to a crystal that really has none."], "caution": "Some of these results are doubtful; see the notes after them.", "values": {"refractive_index_at_long_wavelengths": 1.6, "electronic_permittivity": 2.56, "refractive_index_at_589_nm": 1.62, "refractive_index_at_589_nm_by_polarisation": {"at 13° from a": 1.61, "at 47° from c": 1.62, "along b": 1.63}, "birefringence_at_long_wavelengths": 0.017, "birefringence_at_589_nm": 0.019, "abbe_number": 47, "onset_of_direct_absorption_at_1_per_μm_eV": 4.93, "onset_above_band_gap_eV": 1.11, "onset_of_direct_absorption_at_10_per_μm_eV": 5.16, "direct_absorption_at_589_nm_per_μm": 0, "efficiency_of_an_ideal_solar_cell_0.5_μm_thick_by_direct_absorption_percent": 0.0}, "structure": {"cell": {"a": 7.676, "b": 8.409, "c": 13.612, "beta": 123.48}, "sites": [["Cs", "4e", 0.2248, 0.0729, 0.7523], ["Rb", "2a", 0, 0, 0], ["Np", "2d", 0.5, 0, 0.5], ["Cl", "4e", 0.1622, 0.1751, 0.4556], ["Cl", "4e", 0.2851, 0.7189, 0.4527], ["Cl", "4e", 0.3602, 0.0324, 0.2679]], "relaxed_in": "r²SCAN+rVV10", "starting_structure": "a calculated one from the Alexandria database"}, "ground_state": {"method": "r²SCAN+rVV10", "program": "dft", "energy_above_hull_meV_per_atom": 29, "magnetic_order": "ferromagnetic", "kind_of_order_is_decided_in_this_method": false}, "notes_on_the_results": {"notes": ["Every transition is moved up by 1.92 eV, which makes the least direct gap 3.84 eV, as in HSE06. That is also its band gap, to within 0.02 eV.", "The transition across r²SCAN+rVV10's least direct gap, at Γ, is forbidden or nearly so: its Kane energy 2|p|²/m is under 0.01 eV. No transition at that point up to 3.0 eV higher has a mean Kane energy of 1 eV.", "Direct absorption that is under 1 per μm, but can still matter in a thick piece, begins at the least direct gap of 3.84 eV.", "Some polarisation reaches 1 per μm at 4.91 eV, and at 5.09 eV all of them do, a spread of 0.18 eV. The first polarisation lies along b and the last at 10° from a, 90° apart.", "Up to 11 eV, the mean ε₂, smoothed by 0.1 eV, has 5 peaks, of which the lowest in energy and the most prominent are 0.94 at 5.4 eV, 0.47 at 7.2 eV, 3.5 at 8.8 eV and 3.3 at 10.3 eV.", "The shift exceeds the gap that it corrects, so the strength of the absorption near the edge is uncertain. Where that absorption is strong, the index is uncertain too, even at long wavelengths. In a magnet one shift for all transitions is crude, and those within an ion's own shell, which colour many such crystals, are missing. With Np, spin–orbit coupling could lower the edge by anything from almost nothing to about 1.2 eV, and no value from this spectrum is corrected for that. If p, d or f levels of Np form a band edge, spin–orbit coupling mixes them, which can brighten a weak or forbidden transition, though not one that parity forbids, and can shrink the spread between polarisations. r²SCAN+rVV10 misplaces the f levels of Np, so the transitions from or to them are unreliable.", "The remaining notes are on the crystal's structure and ground state.", "The magnetic order is undecided, since the lowest states are too close to rank with confidence. The spins lie 7.7 Å or more apart and hardly couple, so they would be paramagnetic at all but the lowest temperatures."]}, "run_times": {"this_property": ["HSE06 single point with band energies, 2 runs (20 atoms, 12 k-points, bands at 7 k-points, spin-polarised): 9.3 to 11 min each on 32 vCPUs (Intel Xeon).", "PBEsol+U single point, 2 runs (20 atoms, 4 k-points, spin-polarised): 18 s to 1.8 min each on 4 vCPUs (Intel Xeon).", "PBEsol+U single point (20 atoms, 4 k-points, spin-polarised): 37 s on 16 vCPUs (AMD EPYC).", "PBEsol+U search for the lowest filling of the orbitals (20 atoms, 4 k-points, spin-polarised, light settings): 5.7 min on 4 vCPUs (Intel Xeon).", "r²SCAN+rVV10 single point with independent-particle optics, 2 runs (20 atoms, 64 k-points, spin-polarised): 3.2 min (1 k-point for the optics, 66 empty bands) and 39 min (148 empty bands, k·p interpolation between the k-points) on 16 vCPUs (AMD EPYC).", "Together these used 23 vCPU-hours."]}}